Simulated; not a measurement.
{"formula": "K4PaNb3O12", "space_group": "Im-3m", "property": "relaxed structure and formation energy", "method": {"name": "r²SCAN", "program": "dft", "known_error": "On compounds of Pa to Cm in our tests, with or without rVV10, it missed over 50 measured formation enthalpies by 0.07 to 0.08 eV per atom and 147 volumes by 2.2% on average. Its competing phases and elements may have used any of our builds. Put on one zero, their energies agreed within 0.13 meV per atom in nine of ten, but about one magnetic run in fifty ended in another state."}, "notes": ["A learned potential took the relaxation's first steps, and DFT finished it. No distortion of lower symmetry was looked for, except any that an order of spins or orbitals brings, so the crystal may be unstable against one.", "The values with spin–orbit coupling rest on a further run, with no atom moved. All the others leave it out. With Pa to Cm we haven't tested the coupling's effect on the formation energy against measurement, and it can differ much between functionals and between programs.", "The hull is built from a list of measured and predicted phases of these elements, in the same method. Most of those were relaxed by a learned potential and then loosely by DFT, which in a few left the potential's cell as it was.", "In our tests the cohesive energies of 22 transition metals missed by 0.4 eV per atom on average, and a compound carries its elements' errors in proportion.", "In our tests the cohesive energies of Th to Cm missed by up to 1 eV per atom.", "A label such as O1 counts that element's sites, in the structure's order.", "The formation energy is relative to bcc K, tetragonal Pa, bcc Nb and O₂ molecules.", "Our list of phases has no other structure of this formula, so none was compared.", "Few compounds of Pa have been made, so a missing competing phase is likelier than usual.", "Protactinium has no stable isotope, so this crystal is radioactive.", "Where empty 5f levels set the gap, that in r²SCAN can be far narrower than a hybrid functional's, and we haven't tested it against measurement."], "caution": "Some of these results are doubtful; see the notes after them.", "structure": {"cell": {"a": 8.181}, "sites": [["K", "8c", 0.25, 0.25, 0.25], ["Pa", "2a", 0, 0, 0], ["Nb", "6b", 0, 0.5, 0.5], ["O", "12d", 0.25, 0, 0.5], ["O", "12e", 0.2617, 0, 0]], "relaxed_in": "r²SCAN", "before_relaxation": {"source": "a calculated one from the Alexandria database", "space_group": "Im-3m", "cell": {"a": 8.286}, "sites": [["K", "8c", 0.25, 0.25, 0.25], ["Pa", "2a", 0, 0, 0], ["Nb", "6b", 0, 0.5, 0.5], ["O", "12d", 0.25, 0, 0.5], ["O", "12e", 0.2603, 0, 0]]}}, "values": {"formation_energy_eV_per_atom": -2.887, "energy_above_hull_meV_per_atom": 38, "cohesive_energy_eV_per_atom": 6.05, "band_gap_eV": 2.55, "density_g_per_cm3": 5.21, "volume_Å3_per_atom": 13.69, "magnetic_order": "none", "formation_energy_with_spin_orbit_eV_per_atom": -2.894, "band_gap_with_spin_orbit_eV": 2.5, "dimensions_of_bonding": 3, "is_polar": false, "nearest_neighbours_Å": {"Nb–O": 1.95, "Pa–O": 2.14, "K–O": 2.89}, "neighbours": {"K": "12 O at 2.89 Å [KO₁₂ cuboctahedron]", "Pa": "6 O at 2.14 Å [PaO₆ octahedron]", "Nb": "6 O (2 at 1.95 and 4 at 2.05 Å) [NbO₆ octahedron]", "O1": "2 Nb at 2.05 Å (180° apart) and 4 K at 2.89 Å", "O2": "1 Nb at 1.95 Å, 1 Pa at 2.14 Å and 4 K at 2.89 Å"}, "shortest_distances_of_other_pairs_Å": {"K–Pa": 3.54, "K–Nb": 3.54}, "lowest_mixture_of_other_formulas": [{"formula": "KNbO3", "space_group": "R3m", "share_of_atoms": 0.75, "formation_energy_eV_per_atom": -2.777, "structure_is_from": "the Materials Project"}, {"formula": "KPaO3", "space_group": "Pm-3m", "share_of_atoms": 0.25, "formation_energy_eV_per_atom": -3.368, "structure_is_from": "the Materials Project"}], "energy_above_that_mixture_meV_per_atom": 38}, "notes_on_the_results": {"notes": ["Through its 6 O, Pa shares corners with 6 Nb. Through its 6 O, Nb shares corners with 2 Pa and 4 Nb (Nb–O–Nb 180°). That count leaves out K.", "No moments survive from a start with parallel spins.", "Whether the band gap is direct is left open, since the calculated cell is nearly 4 copies of a smaller one, whose bands it folds together."]}, "run_times": {"relaxation_and_ground_state": ["The learned potential PET-MAD, first guess at the structure, which DFT may not use (20 atoms): 12 s on 4 vCPUs (Intel Xeon).", "r²SCAN single point, 3 runs (20 atoms): from 10 s (3×3×3 k-mesh) to 24 s (32 k-points, spin-polarised) on 4 vCPUs (Intel Xeon), summing to 54 s.", "r²SCAN relaxation (20 atoms, 32 k-points, 4 steps): 24 s on 4 vCPUs (Intel Xeon).", "r²SCAN single point with band energies, 2 runs (20 atoms, 32 k-points): 9 s (bands at 4 k-points) and 18 s (bands at 19 k-points) on 4 vCPUs (Intel Xeon).", "r²SCAN+SOC single point with band energies (20 atoms, 3×3×3 k-mesh, bands at 5 k-points): 8 s on 16 vCPUs (Intel Xeon).", "Together these used 9.9 vCPU-minutes."]}}